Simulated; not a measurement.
{"formula": "TaNbIr2", "space_group": "P4/mmm", "property": "electric field gradients and quadrupole couplings", "method": {"name": "r²SCAN", "program": "dft", "known_error": "These runs use's own PAW data, which differ from the ground state's."}, "notes": ["The gradients are for atoms at rest. Vzz is the tensor's principal value of largest size. A coupling is the size of eQVzz/h, for the isotope's tabulated quadrupole moment Q (Stone, IAEA, INDC(NDS)-0833, 2021).", "Spin–orbit coupling is left out, which can move the gradients at and beside Ta and Ir. In our tests it moved some heavy elements' by next to nothing, and Bi's in Bi₂Se₃ by over half."], "caution": "Some of these results are doubtful; see the notes after them.", "values": {"sites": {"Ta": {"Vzz_1e21_V_per_m2": -0.71, "asymmetry": 0.0, "isotope": "181Ta", "quadrupole_coupling_size_MHz": 54.6, "highest_NQR_line_MHz": 11.7}, "Nb": {"Vzz_1e21_V_per_m2": 0.29, "asymmetry": 0.0, "isotope": "93Nb", "quadrupole_coupling_size_MHz": 2.28, "highest_NQR_line_MHz": 0.38}, "Ir": {"Vzz_1e21_V_per_m2": 4.07, "asymmetry": 0.12, "Vzz_axis": "along c", "isotope": "191Ir", "quadrupole_coupling_size_MHz": 80.4, "highest_NQR_line_MHz": 40.3}}}, "structure": {"cell": {"a": 4.054, "c": 3.855}, "sites": [["Ta", "1a", 0, 0, 0], ["Nb", "1c", 0.5, 0.5, 0], ["Ir", "2e", 0, 0.5, 0.5]], "relaxed_in": "r²SCAN", "starting_structure": "a calculated one from the Alexandria database"}, "ground_state": {"method": "r²SCAN", "program": "dft", "energy_above_hull_meV_per_atom": 16, "magnetic_order": "none"}, "notes_on_the_results": {"notes": ["By Löwdin's projections in the DFT code, Ir's d orbitals hold 7.91 electrons, and dxy + dx²−y² − (dxz + dyz)/2 − dz² is 0.00, with z along the axis of Vzz. These counts move charge from anions to cations, so they compare only between sites with like neighbours, and to about 0.03 electron. A positive imbalance makes Vzz more positive, but uneven p orbitals, which aren't counted, often outweigh it.", "The gradient at Ir is less sure than the known error says.", "At Ta and Nb, a coarser mesh of k-points may change the gradient by up to a quarter, or by 0.04 × 10²¹ V/m² where it is small."]}, "run_times": {"this_property": ["r²SCAN single point with electric field gradients (4 atoms, 15,680 k-points): 2.9 min on 4 vCPUs (Intel Xeon).", "r²SCAN single point with electric field gradients on a coarser k-mesh as a check (4 atoms, 5,880 k-points): 70 s on 4 vCPUs (Intel Xeon).", "r²SCAN single point (4 atoms, 3,380 k-points): 20 s on 4 vCPUs (Intel Xeon).", "Together these used 17 vCPU-minutes."]}}